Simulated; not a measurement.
{"formula": "Ni4Pt2Ga", "space_group": "P1", "property": "electric field gradients and quadrupole couplings", "method": {"name": "r²SCAN", "program": "our DFT code", "known_error": "These runs use our DFT code's usual PAW data, as the ground state did."}, "notes": ["The gradients are for atoms at rest. Vzz is the tensor's principal value of largest size. A coupling is the size of eQVzz/h, for the isotope's tabulated quadrupole moment Q (Stone, IAEA, INDC(NDS)-0833, 2021). A site's number counts its element's sites in the structure's order.", "Spin–orbit coupling is left out, which can move the gradients at and beside Pt. In our tests it moved some heavy elements' by next to nothing, and Bi's in Bi₂Se₃ by over half.", "The gradients are those of the magnetic state, whose order, uneven filling of the orbitals or slight distortion can give a site a gradient or an asymmetry that the structure's symmetry forbids. Where it makes a site's atoms differ, the largest is given. An NQR line leaves out the hyperfine field of that order, which would split it.", "The remaining notes are on the crystal's structure and ground state.", "r²SCAN can give a metal moments that are too large, or that the real one lacks, and can choose the wrong order."], "caution": "Some of these results are doubtful; see the notes after them.", "structure": {"cell": {"a": 5.074, "b": 6.121, "c": 6.766, "alpha": 64.11, "beta": 68.96, "gamma": 74.19}, "sites": [["Ni", "1a", 0, 0, 0], ["Ni", "1a", 0.0478, 0.1894, 0.2816], ["Ni", "1a", 0.1292, 0.5818, 0.2825], ["Ni", "1a", 0.1937, 0.7754, 0.5571], ["Ni", "1a", 0.2795, 0.1409, 0.5775], ["Ni", "1a", 0.4138, 0.7328, 0.8555], ["Ni", "1a", 0.6292, 0.4671, 0.418], ["Ni", "1a", 0.7661, 0.0461, 0.69], ["Pt", "1a", 0.3293, 0.3336, 0.837], ["Pt", "1a", 0.4766, 0.888, 0.1312], ["Pt", "1a", 0.5743, 0.2975, 0.1591], ["Pt", "1a", 0.8601, 0.4441, 0.7043], ["Ga", "1a", 0.7153, 0.8693, 0.434], ["Ga", "1a", 0.9145, 0.6257, 0.9818]], "relaxed_in": "r²SCAN", "starting_structure": "a calculated one from the Alexandria database"}, "values": {"sites": {"Ni1": {"Vzz_1e21_V_per_m2": -1.89, "asymmetry": 0.5, "isotope": "61Ni", "quadrupole_coupling_size_MHz": 7.4, "highest_NQR_line_MHz": 3.85}, "Ni2": {"Vzz_1e21_V_per_m2": 1.45, "asymmetry": 0.63, "isotope": "61Ni", "quadrupole_coupling_size_MHz": 5.68, "highest_NQR_line_MHz": 3.02}, "Ni3": {"Vzz_1e21_V_per_m2": -2.16, "asymmetry": 0.56, "isotope": "61Ni", "quadrupole_coupling_size_MHz": 8.47, "highest_NQR_line_MHz": 4.45}, "Ni4": {"Vzz_1e21_V_per_m2": -1.86, "asymmetry": 0.33, "isotope": "61Ni", "quadrupole_coupling_size_MHz": 7.29, "highest_NQR_line_MHz": 3.71}, "Ni5": {"Vzz_1e21_V_per_m2": -1.66, "asymmetry": 0.77, "isotope": "61Ni", "quadrupole_coupling_size_MHz": 6.49, "highest_NQR_line_MHz": 3.55}, "Ni6": {"Vzz_1e21_V_per_m2": 1.83, "asymmetry": 0.17, "isotope": "61Ni", "quadrupole_coupling_size_MHz": 7.16, "highest_NQR_line_MHz": 3.59}, "Ni7": {"Vzz_1e21_V_per_m2": -1.13, "asymmetry": 0.97, "isotope": "61Ni", "quadrupole_coupling_size_MHz": 4.42, "highest_NQR_line_MHz": 2.53}, "Ni8": {"Vzz_1e21_V_per_m2": -1.54, "asymmetry": 0.86, "isotope": "61Ni", "quadrupole_coupling_size_MHz": 6.03, "highest_NQR_line_MHz": 3.37}, "Pt1": {"Vzz_1e21_V_per_m2": 6.73, "asymmetry": 0.74, "Vzz_axis": "at 23° to its shortest bond (to Ga)"}, "Pt2": {"Vzz_1e21_V_per_m2": -3.57, "asymmetry": 0.45, "Vzz_axis": "at 89° to its shortest bond (to Ga)"}, "Pt3": {"Vzz_1e21_V_per_m2": -6.16, "asymmetry": 0.51, "Vzz_axis": "along c"}, "Pt4": {"Vzz_1e21_V_per_m2": -8.54, "asymmetry": 0.81, "Vzz_axis": "at 51° to its shortest bond (to Ni)"}, "Ga1": {"Vzz_1e21_V_per_m2": -3.4, "asymmetry": 0.58, "isotope": "69Ga", "quadrupole_coupling_size_MHz": 14.1, "highest_NQR_line_MHz": 7.43}, "Ga2": {"Vzz_1e21_V_per_m2": 2.87, "asymmetry": 0.92, "isotope": "69Ga", "quadrupole_coupling_size_MHz": 11.9, "highest_NQR_line_MHz": 6.71}}}, "ground_state": {"method": "r²SCAN", "program": "our DFT code", "energy_above_hull_meV_per_atom": 85, "magnetic_order": "ferromagnetic"}, "notes_on_the_results": {"notes": ["By Löwdin's projections in our DFT code, Pt1's d orbitals hold 9.03 electrons, and dxy + dx²−y² − (dxz + dyz)/2 − dz² is −0.03, with z along the axis of Vzz; Pt3's d orbitals hold 9.05 electrons, and dxy + dx²−y² − (dxz + dyz)/2 − dz² is +0.02, with z along the axis of Vzz; Pt4's d orbitals hold 9.03 electrons, and dxy + dx²−y² − (dxz + dyz)/2 − dz² is +0.01, with z along the axis of Vzz. These counts move charge from anions to cations, so they compare only between sites with like neighbours, and to about 0.03 electron. A positive imbalance makes Vzz more positive, but uneven p orbitals, which aren't counted, often outweigh it.", "The gradient at Pt1, Pt2, Pt3 and Pt4 is what is left of large parts that cancel.", "The gradient at Ni1, Ni2, Ni3, Ni4, Ni5, Ni6, Ni7 and Ni8 is less sure than the known error says. In our repeats of gradients over 0.3 × 10²¹ V/m² that passed our other checks, our DFT code's and VASP's sizes differed by over a quarter at 17 of 48 sites of Ni, against 4% of the sites of most other elements.", "At Ni1, Ni2, Ni3, Ni4, Ni5, Ni6, Ni7, Ni8, Ga1 and Ga2, a coarser mesh of k-points may change the gradient by up to a quarter, or by 0.04 × 10²¹ V/m² where it is small.", "We haven't compared a gradient at Pt1, Pt2, Pt3 and Pt4 with measurement, so the known error doesn't cover it.", "Where the asymmetry is near 1, Vzz's sign and axis say little."]}, "run_times": {"this_property": ["Our DFT code, r²SCAN single point with electric field gradients (14 atoms, 1,210 k-points, spin-polarised): 14 min on 16 vCPUs (Intel Xeon).", "Our DFT code, r²SCAN single point with electric field gradients on a coarser k-mesh as a check (14 atoms, 560 k-points, spin-polarised): 6.9 min on 16 vCPUs (Intel Xeon).", "Our DFT code, r²SCAN single point (14 atoms, 560 k-points, spin-polarised): 9.2 min on 16 vCPUs (Intel Xeon).", "Together these used 8.0 vCPU-hours."]}}